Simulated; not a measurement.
{"formula": "C21H15NO8", "space_group": "P1", "property": "refractive index and optical absorption", "method": {"name": "r²SCAN+rVV10 by independent particles, moved to HSE06's gap, without excitons, local fields, phonons or spin–orbit coupling", "program": "dft", "known_error": "In our tests on three crystals of molecules or rare-gas atoms the refractive index was 6 to 9% too high, partly because their relaxed cells are denser than the measured ones."}, "notes": ["Local fields, which are strong in a molecule or a molecular ion, would lower the index most along its bonds, and can halve the birefringence, though they hardly changed a carbonate's.", "The onsets rest on HSE06's gap, which is too narrow in such crystals, and leave out excitons, which lower a real edge and so take back much of that error, or reverse it. In our two tests, that gap lay 0.3 and 0.4 eV above the measured edge of absorption.", "Coordinates of k are in the reciprocal axes of the conventional cell.", "The remaining notes are on the crystal's structure and ground state.", "In a crystal of molecules, the gap in r²SCAN+rVV10 was typically 35 to 45% narrower than by G₀W₀ in our tests."], "values": {"refractive_index_at_long_wavelengths": 1.83, "electronic_permittivity": 3.33, "refractive_index_at_589_nm": 1.9, "refractive_index_at_589_nm_by_polarisation": {"at 33° from b": 1.52, "at 32° from c": 1.96, "at 31° from a": 2.16}, "birefringence_at_long_wavelengths": 0.53, "birefringence_at_589_nm": 0.634, "abbe_number": 14, "onset_of_direct_absorption_at_1_per_μm_eV": 3.71, "onset_above_band_gap_eV": 0.11, "onset_of_direct_absorption_at_10_per_μm_eV": 3.74, "direct_absorption_at_589_nm_per_μm": 0, "efficiency_of_an_ideal_solar_cell_0.5_μm_thick_by_direct_absorption_percent": 0.5}, "structure": {"cell": {"a": 6.656, "b": 6.994, "c": 9.662, "alpha": 87.09, "beta": 71.1, "gamma": 87.93}, "sites": [["C", "1a", 0, 0, 0], ["C", "1a", 0.0073, 0.0813, 0.3799], ["C", "1a", 0.064, 0.9926, 0.1338], ["C", "1a", 0.0991, 0.4896, 0.718], ["C", "1a", 0.1011, 0.4843, 0.5724], ["C", "1a", 0.1753, 0.9631, 0.3914], ["C", "1a", 0.2042, 0.9544, 0.5407], ["C", "1a", 0.2334, 0.8768, 0.1428], ["C", "1a", 0.27, 0.3979, 0.7646], ["C", "1a", 0.2811, 0.4171, 0.9062], ["C", "1a", 0.2948, 0.8603, 0.268], ["C", "1a", 0.425, 0.2802, 0.6714], ["C", "1a", 0.4334, 0.3181, 0.9501], ["C", "1a", 0.4861, 0.7304, 0.2528], ["C", "1a", 0.572, 0.1819, 0.7212], ["C", "1a", 0.7584, 0.6571, 0.7782], ["C", "1a", 0.7728, 0.2372, 0.2518], ["C", "1a", 0.7604, 0.6477, 0.6346], ["C", "1a", 0.9254, 0.5784, 0.8197], ["C", "1a", 0.9504, 0.0994, 0.254], ["C", "1a", 0.9331, 0.5621, 0.5315], ["H", "1a", 0.104, 0.9715, 0.7886], ["H", "1a", 0.1699, 0.5064, 0.9845], ["H", "1a", 0.2343, 0.4195, 0.4899], ["H", "1a", 0.3222, 0.7951, 0.0498], ["H", "1a", 0.4318, 0.2587, 0.5602], ["H", "1a", 0.449, 0.3285, 0.0575], ["H", "1a", 0.4953, 0.8196, 0.4429], ["H", "1a", 0.6259, 0.7243, 0.8595], ["H", "1a", 0.6897, 0.0831, 0.6568], ["H", "1a", 0.6862, 0.1294, 0.8949], ["H", "1a", 0.6281, 0.7069, 0.6038], ["H", "1a", 0.7169, 0.4815, 0.1665], ["H", "1a", 0.9166, 0.584, 0.933], ["H", "1a", 0.9218, 0.1638, 0.4733], ["H", "1a", 0.9353, 0.5572, 0.4189], ["O", "1a", 0.0554, 0.016, 0.6463], ["O", "1a", 0.1495, 0.9497, 0.8814], ["O", "1a", 0.3762, 0.8881, 0.5561], ["O", "1a", 0.5433, 0.6221, 0.148], ["O", "1a", 0.5892, 0.735, 0.3438], ["O", "1a", 0.5897, 0.2124, 0.328], ["O", "1a", 0.8181, 0.0494, 0.0065], ["O", "1a", 0.8412, 0.3897, 0.1658], ["N", "1a", 0.5733, 0.202, 0.858]], "relaxed_in": "r²SCAN+rVV10", "starting_structure": "a measured one from the Crystallography Open Database"}, "ground_state": {"method": "r²SCAN+rVV10", "program": "dft", "energy_above_hull_meV_per_atom": 198, "magnetic_order": "none"}, "notes_on_the_results": {"notes": ["Every transition is moved up by 0.67 eV, which makes the least direct gap 3.71 eV, as in HSE06. The band gap in HSE06 is 3.60 eV, and without phonons nothing is absorbed between the two.", "The transition across r²SCAN+rVV10's least direct gap, at the zone-boundary point k = (0, 0.5, 0.5), is allowed: its Kane energy 2|p|²/m is 1.01 eV, as a mean over polarisations.", "Some polarisation reaches 1 per μm at 3.71 eV, and at 4.01 eV all of them do, a spread of 0.30 eV. The first polarisation lies at 24° from a and the last at 28° from b, 83° apart.", "Up to 11 eV, the mean ε₂, smoothed by 0.1 eV, has 5 peaks, of which the lowest in energy and the most prominent are 3.5 at 4.1 eV, 3.0 at 5.3 eV, 3.4 at 6.0 eV and 1.9 at 7.3 eV.", "The remaining notes are on the crystal's structure and ground state.", "Its volume ends 7% smaller than in the measured structure from which it began. The calculation leaves out thermal and zero-point expansion."]}, "run_times": {"this_property": ["HSE06 single point with band energies (45 atoms, 32 k-points, bands at 4 k-points): 31 s on 32 vCPUs (AMD EPYC).", "r²SCAN+rVV10 single point with independent-particle optics (45 atoms, 48 k-points, 182 bands, k·p interpolation between the k-points): 47 s on 16 vCPUs (AMD EPYC).", "r²SCAN+rVV10 single point with independent-particle optics (45 atoms, 48 k-points, 1 k-point for the optics, 63 empty bands): 33 s on 16 vCPUs (AMD EPYC).", "Together these used 38 vCPU-minutes."]}}